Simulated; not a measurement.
{"formula": "Sc6PoO12", "space_group": "R-3", "property": "electric field gradients and quadrupole couplings", "method": {"name": "r²SCAN", "program": "dft", "known_error": "In our tests on 74 crystals, 83 quadrupole couplings of various elements lay typically 10% from the measured ones, and within 25% four times in five, though small ones can be far off."}, "notes": ["The gradients are for atoms at rest. Vzz is the tensor's principal value of largest size. A coupling is the size of eQVzz/h, for the isotope's tabulated quadrupole moment Q (Stone, IAEA, INDC(NDS)-0833, 2021). A site's number counts its element's sites in the structure's order.", "Spin–orbit coupling is left out, which can move the gradients at and beside Po. In our tests it moved some heavy elements' by next to nothing, and Bi's in Bi₂Se₃ by over half.", "We haven't compared a gradient at Po with measurement, so the known error doesn't cover it.", "The remaining notes are on the crystal's structure and ground state.", "Nearly all the compounds of Po from which the hull is built are copies of like elements' compounds, so a missing competing phase is likelier than usual."], "caution": "The crystal's structure or ground state is in some doubt; see the notes after the results.", "structure": {"cell": {"a": 9.371, "c": 8.793}, "sites": [["Sc", "18f", 0.0301, 0.2456, 0.6379], ["Po", "3a", 0, 0, 0], ["O", "18f", 0.0238, 0.195, 0.8787], ["O", "18f", 0.0234, 0.2153, 0.3939]], "relaxed_in": "r²SCAN", "starting_structure": "a guess, made by putting other elements into another crystal's structure, with its cell estimated from like compounds, by learned potentials and a fit to DFT's volumes"}, "values": {"sites": {"Sc": {"Vzz_1e21_V_per_m2": -4.34, "asymmetry": 0.58, "Vzz_axis": "at 25° to its shortest bond (to O)", "isotope": "45Sc", "quadrupole_coupling_size_MHz": 23.1, "highest_NQR_line_MHz": 4.77}, "Po": {"Vzz_1e21_V_per_m2": 8.07, "asymmetry": 0.0}, "O1": {"Vzz_1e21_V_per_m2": 10.9, "asymmetry": 0.18, "isotope": "17O", "quadrupole_coupling_size_MHz": 6.72, "highest_NQR_line_MHz": 2.0}, "O2": {"Vzz_1e21_V_per_m2": 1.71, "asymmetry": 0.34, "isotope": "17O", "quadrupole_coupling_size_MHz": 1.06, "highest_NQR_line_MHz": 0.311}}}, "ground_state": {"method": "r²SCAN", "program": "dft", "energy_above_hull_meV_per_atom": 14, "magnetic_order": "none"}, "notes_on_the_results": {"notes": ["The remaining notes are on the crystal's structure and ground state.", "Spin–orbit coupling narrows the gap in r²SCAN little, if at all. In our tests on such compounds of Pb, Bi or Po, that gap was typically 20 to 30% narrower than HSE06's, which may itself be too wide."]}, "run_times": {"this_property": ["r²SCAN single point with electric field gradients (19 atoms, 160 k-points): 23 s on 4 vCPUs (Intel Xeon)."]}}